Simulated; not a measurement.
{"formula": "AgP2O6", "space_group": "Cmcm", "property": "magnetic ordering temperature, exchange couplings and magnons", "method": {"name": "r²SCAN fit to collinear orders' energies, with a classical Monte Carlo", "program": "The DFT code and UppASD 6.0.2", "known_error": "Our tests had too few crystals with such spins to give its error."}, "notes": ["The couplings are from the energies of collinear orders, with the relaxed crystal held. 14 runs were made, in cells of up to 36 atoms. The k-meshes have 45 to 90 points.", "The Curie–Weiss temperature is much rougher than an ordering temperature, and can have the wrong sign where couplings compete.", "A coupling's neighbours are the number of such pairs that an atom of its first site has, on average.", "With the same couplings, quantum spins S would have mean-field and Curie–Weiss temperatures (S + 1)/S times as large as these classical ones.", "The remaining notes are on the crystal's structure and ground state.", "r²SCAN can choose the wrong magnetic order, or give one to a crystal that really has none."], "caution": "Some of these results are doubtful; see the notes after them.", "structure": {"cell": {"a": 10.102, "b": 9.009, "c": 4.985}, "sites": [["Ag", "4c", 0, 0.115, 0.25], ["P", "8g", 0.2176, 0.4134, 0.25], ["O", "8e", 0.3452, 0, 0], ["O", "8g", 0.1346, 0.9259, 0.25], ["O", "8g", 0.1655, 0.2589, 0.25]], "relaxed_in": "r²SCAN", "starting_structure": "a calculated one from the Open Quantum Materials Database"}, "values": {"neel_temperature_K": 110, "mean_field_temperature_K": 254, "curie_weiss_temperature_K": -254, "model_keeps_the_order": true, "magnon_bandwidth_meV": 148, "fastest_magnon_speed_km_per_s": 110, "mean_spins_with_what_they_induce_μB": {"Ag": 0.9}, "chief_couplings": [{"pair": "Ag–Ag", "distance_Å": 6.77, "neighbours": 4, "spins": "opposed", "J_meV": -16.4}]}, "ground_state": {"method": "r²SCAN", "program": "dft", "energy_above_hull_meV_per_atom": 0, "magnetic_order": "antiferromagnetic"}, "notes_on_the_results": {"notes": ["They are fitted to E = −Σ J e·e over pairs of unit vectors, so a positive J favours parallel spins. There are 5 couplings, out to 7.4 Å, which take in those of longer bonds. Of the couplings, 4 are too small to tell from none, and taken as none. The fit misses the energies by 0.56 meV per spin, where those energies span 66 meV per spin. Divalent silver is like divalent copper, for which KCuF₃ came out over four times too warm, and it has hardly been tested here.", "All of one atom's couplings add up to: Ag +65.7 meV. In such a sum each counts as positive where it favours this order. In the model, parallel spins lie 66 meV per spin above this order, with the structure held.", "In the model this order is stable against every small turn, so no spiral, canting or other order lies lower.", "In one direction its order has next to no stiffness, since its layers or chains are hardly coupled or since couplings cancel, and a lone layer or chain of such spins never quite orders. So the Monte Carlo's figure is only an estimate: the temperature at which the order spreads across the finite sample that was simulated, or across one of its layers. Whether and where the real crystal orders would depend on its anisotropy and on quantum fluctuations, which are left out.", "The magnons are from linear spin-wave theory without anisotropy. The long waves' speed in the slowest direction couldn't be settled.", "The remaining notes are on the crystal's structure and ground state.", "The crystal's relaxation began in space group C2/c with 18 atoms in the primitive cell, and ended within 0.03 Å of the higher symmetry of space group Cmcm.", "Without a U, the gap in r²SCAN of a compound with moments on an open d shell can be several times too narrow."]}, "run_times": {"this_property": ["r²SCAN single point, 14 runs (spin-polarised): from 11 s (36 atoms, 54 k-points) to 22 s (36 atoms, 48 k-points) on 16 vCPUs, summing to 4.0 min.", "UppASD, classical Heisenberg Monte Carlo temperature scan with the model's ground state and spin waves (4 spins and 8 couplings per cell, supercells of some thousands of spins): 30 s on 16 vCPUs (Intel Xeon).", "Together these used 71 vCPU-minutes."]}}